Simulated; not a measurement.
{"formula": "Ti2VO3(PO4)", "space_group": "P1", "property": "band gap", "method": {"name": "HSE06, without phonons or spin–orbit coupling", "program": "dft", "known_error": "In our tests on seven magnetic oxides of Ti or V, HSE06's gap was 0.9 to 2.2 eV wider than the measured one."}, "notes": ["Whether the gap is direct is judged in the zone of the magnetic cell, which is twice as large as the crystal's primitive cell and folds its bands.", "HSE06 can hold up moments and open a false gap in a compound that is really a metal, as many with one d electron or a mixed valence are.", "The remaining notes are on the crystal's structure and ground state.", "r²SCAN+U can choose the wrong magnetic order, or give one to a crystal that really has none.", "With a U, an order of the d orbitals can distort a crystal far more than it really does."], "caution": "The crystal's structure or ground state is in some doubt; see the notes after the results.", "structure": {"cell": {"a": 4.878, "b": 5.327, "c": 5.385, "alpha": 106.62, "beta": 97.4, "gamma": 97.36}, "sites": [["Ti", "1a", 0, 0, 0], ["Ti", "1a", 0.392, 0.568, 0.9552], ["V", "1a", 0.4057, 0.9381, 0.572], ["P", "1a", 0.8146, 0.476, 0.4774], ["O", "1a", 0.0729, 0.675, 0.6699], ["O", "1a", 0.2, 0.8309, 0.1857], ["O", "1a", 0.214, 0.2047, 0.8417], ["O", "1a", 0.6297, 0.6276, 0.3385], ["O", "1a", 0.6302, 0.8616, 0.8862], ["O", "1a", 0.6463, 0.3296, 0.6298], ["O", "1a", 0.9483, 0.289, 0.2767]], "relaxed_in": "r²SCAN+U (U = 1.4 eV on Ti and 1 eV on V)", "starting_structure": "a calculated one from the Open Quantum Materials Database"}, "values": {"band_gap_eV": 2.06, "gap_type": "direct", "least_direct_gap_eV": 2.06, "sizes_of_the_largest_moments_within_atomic_spheres_μB": {"V": 2.18, "Ti": 0.69}}, "ground_state": {"method": "r²SCAN+U", "program": "dft", "energy_above_hull_meV_per_atom": 57, "band_gap_eV": 1.21, "magnetic_order": "antiferromagnetic"}, "notes_on_the_results": {"notes": ["The remaining notes are on the crystal's structure and ground state.", "The crystal's relaxation began in space group Cm with 11 atoms in the primitive cell, and didn't keep that symmetry."]}, "run_times": {"this_property": ["HSE06 single point with band energies (22 atoms, 32 k-points, bands at 6 k-points, spin-polarised): 80 s on 16 vCPUs (AMD EPYC)."]}}